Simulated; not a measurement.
{"formula": "USb2O6", "space_group": "C2/m", "property": "orbital make-up of the electronic states", "method": {"name": "r²SCAN+rVV10, with Löwdin's projections of the states", "program": "our DFT code", "known_error": "In our tests on 61 crystals, our DFT code and VASP agreed within 0.05 eV on a centre and 1 point on a share nine times in ten, but another choice of orbitals often changes a share by 10 to 60% of itself, and typically moves a centre by 0.1 eV, or by 0.3 for an early metal's d and 0.7 for a metal's p."}, "notes": ["Our DFT code projects the states on free atoms' orbitals, made orthogonal by Löwdin's method, and our own script averages over energy, so counts and shares are approximate.", "A shell's centre is the mean energy of the middle 80% of its filled states, over all its element's atoms, and its marks are the means around their 10% and 90% points. Its count includes its share of the bonds, so a formally empty shell has one too.", "What a shell has below the lowest energy that is counted, as in the 2s bands of N, O and F, is left out, so its count can be short.", "Energies are from the valence-band top, and states are counted down to −12 eV, or −17 for Sb 5s. A shell may have gaps between its marks, so its centre is a mean and needn't be a level. Weight in a distant band can pull a mark far out, and the centre too.", "In reality the 5f states of U are much changed by spin–orbit coupling and by correlation, which are left out, so their figures are only a rough guide.", "The shares of the highest filled and the lowest empty state are means over any states that are degenerate with them. Those within 0.3 eV can differ, since a flatter band nearby can outweigh that state.", "The rest of the states lies in shells that aren't named, such as most elements' outer s, or in no orbital, as between the atoms. Most metals' empty p shells aren't projected on, so their neighbours' counts and shares take in part of that weight.", "The d shell of U is wide enough to take in part of the neighbours' states, so its weight in the filled states can be too high.", "These states are calculated without spin–orbit coupling, which would split Sb 5p.", "The remaining notes are on the crystal's structure and ground state.", "Where empty 5f levels set the gap, that in r²SCAN+rVV10 can be far narrower than a hybrid functional's, and we haven't tested it against measurement.", "With spin–orbit coupling a gap in r²SCAN+rVV10 is usually too narrow, so it needn't be nearer the real one than the gap without."], "values": {"filled_shells": {"U 6d": {"electrons_per_atom": 1.6, "centre_eV": -4.31, "lower_mark_eV": -5.9, "upper_mark_eV": -2.9}, "U 5f": {"electrons_per_atom": 2.5, "centre_eV": -2.72, "lower_mark_eV": -4.1, "upper_mark_eV": -1.3}, "Sb 5s": {"electrons_per_atom": 1.5, "centre_eV": -6.32, "lower_mark_eV": -9.4, "upper_mark_eV": -0.8}, "Sb 5p": {"electrons_per_atom": 1.5, "centre_eV": -3.82, "lower_mark_eV": -6.2, "upper_mark_eV": -0.9}, "O 2p": {"electrons_per_atom": 4.7, "centre_eV": -3.42, "lower_mark_eV": -6.2, "upper_mark_eV": -1.5}}, "shares_within_0.3_eV_of_the_valence_band_top_percent": {"O 2p": 42, "Sb 5s": 28, "Sb 5p": 19, "U 5f": 7, "U 6d": 1, "the rest": 4}, "shares_within_0.3_eV_of_the_conduction_band_bottom_percent": {"U 5f": 96, "O 2p": 2, "Sb 5p": 1, "the rest": 1}, "shares_of_the_highest_filled_state_percent": {"O 2p": 41, "Sb 5s": 27, "Sb 5p": 18, "U 5f": 10, "the rest": 3}, "shares_of_the_lowest_empty_state_percent": {"U 5f": 99}}, "structure": {"cell": {"a": 13.542, "b": 3.975, "c": 5.054, "beta": 103.96}, "sites": [["U", "2a", 0, 0, 0], ["Sb", "4i", 0.3085, 0, 0.2646], ["O", "4i", 0.0837, 0, 0.3402], ["O", "4i", 0.1962, 0, 0.9039], ["O", "4i", 0.4321, 0, 0.1277]], "relaxed_in": "r²SCAN+rVV10", "starting_structure": "a measured one from the Crystallography Open Database"}, "ground_state": {"method": "r²SCAN+rVV10", "program": "our DFT code", "energy_above_hull_meV_per_atom": 7, "magnetic_order": "none"}, "run_times": {"this_property": ["Our DFT code, r²SCAN+rVV10 single point with density of states (9 atoms, 245 k-points, 2,700-point k-mesh for the density of states): 31 s on 16 vCPUs (AMD EPYC)."]}}